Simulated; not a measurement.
{"formula": "Fe5Sb2", "space_group": "Ibam", "property": "band gap", "method": {"name": "HSE06, without phonons or spin–orbit coupling", "program": "dft", "known_error": "In our tests HSE06 closed several narrow gaps, of up to 0.3 eV, and an optical one of 0.75 eV. A zero can also be false where the real crystal has a lower symmetry."}, "notes": ["The run keeps the crystal's symmetry, so it could miss a gap that needs orbitals or charges to order.", "The remaining notes are on the crystal's structure and ground state.", "r²SCAN puts the magnetic metals Cr, Fe and Co too low in energy beside many of their compounds, so one that has been made can seem unstable, most of all where that element is among its competing phases.", "r²SCAN can give a metal moments that are too large, or that the real one lacks, and can choose the wrong order."], "structure": {"cell": {"a": 6.139, "b": 12.064, "c": 5.618}, "sites": [["Fe", "4a", 0, 0, 0.25], ["Fe", "8g", 0, 0.2372, 0.25], ["Fe", "8j", 0.2509, 0.3706, 0], ["Sb", "8j", 0.2102, 0.6109, 0]], "relaxed_in": "r²SCAN", "starting_structure": "a calculated one from the Open Quantum Materials Database"}, "values": {"band_gap_eV": 0.0}, "ground_state": {"method": "r²SCAN", "program": "dft", "energy_above_hull_meV_per_atom": 86, "band_gap_eV": 0.0, "band_gap_with_spin_orbit_eV": 0.0, "magnetic_order": "ferromagnetic"}, "notes_on_the_results": {"notes": ["Neither spin has a gap at the Fermi level in HSE06."]}, "run_times": {"this_property": ["HSE06 single point with band energies (14 atoms, 75 k-points, bands at 15 k-points, spin-polarised): 2.8 min on 16 vCPUs (Intel Xeon).", "HSE06 single point (14 atoms, 75 k-points, spin-polarised): 56 s on 16 vCPUs (AMD EPYC).", "Together these used 59 vCPU-minutes."]}}